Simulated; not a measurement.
{"formula": "SrLaIn4", "space_group": "F-43m", "property": "optical response and colour of a metal", "method": {"name": "r²SCAN", "program": "dft", "known_error": "In our tests on 21 metals, its reflectance near 633 nm missed the measured one by 4 percentage points in the median, but by 19 to 28 in copper, TiN and AuAl₂, and in an earlier test by 38 in VN."}, "notes": ["The spectrum is that of independent particles, without local fields or spin–orbit coupling. The free electrons' damping isn't calculated, but taken as 0.1 eV. The transitions between bands are smeared by 0.1 eV, and their lifetimes, which would smooth peaks and dips, are left out.", "A reflectance is a flat surface's at normal incidence, and the colour is that of its mirror reflection in daylight. They and ε are means over polarisations. The film is free-standing and has that mean ε, and the sunlight is AM1.5G. The sphere is far smaller than the wavelength, and a value for a range is a mean over photon energy. The dip is the lowest clear local minimum from 390 to 750 nm, and its place is only rough.", "r²SCAN misplaces the f levels of La, so the transitions from or to them are unreliable.", "The lowest plasmon is taken as the first energy at which ε₁ rises through zero with an ε₂ under 2, or under 5 if that zero is sharp. The strongest peak of energy loss can lie far higher. Over 8 eV ε₁ often grazes zero, so the plasmon can be many eV wide, and another zero could have counted. Its energy hasn't been tested against measurement."], "values": {"unscreened_plasma_energy_of_free_electrons_eV": 3.87, "lowest_plasmon_eV": 11.38, "interband_onset_eV": null, "reflectance_percent": {"450 nm": 61, "550 nm": 54, "633 nm": 57, "650 nm": 59}, "permittivity_at_633_nm": {"ε1": -4.7, "ε2": 17}, "dip_in_reflectance": {"wavelength_nm": 580, "reflectance_percent": 52}, "interband_ε2": {"0.5 eV": 74, "0.75 eV": 64, "1 eV": 42, "1.25 eV": 41, "1.5 eV": 28, "2 eV": 17, "3 eV": 15, "5 eV": 4.3}, "plasmonic_quality_−ε1/ε2_at_633_nm": 0.27, "colour_CIELAB": {"L*": 79, "a*": 1, "b*": -4, "C*": 4}, "sunlight_absorbed_by_an_opaque_piece_percent": 36, "daylight_through_a_10_nm_film_percent": 23, "absorption_of_a_small_sphere_in_water_um2_per_um3": {"400 to 700 nm": 14, "700 to 1350 nm": 4.3}, "mean_interband_ε2_from_800_to_2500_nm": 47}, "structure": {"cell": {"a": 8.756}, "sites": [["Sr", "4a", 0, 0, 0], ["La", "4c", 0.25, 0.25, 0.25], ["In", "16e", 0.6248, 0.6248, 0.6248]], "relaxed_in": "r²SCAN", "starting_structure": "a calculated one from the Alexandria database"}, "ground_state": {"method": "r²SCAN", "program": "dft", "energy_above_hull_meV_per_atom": 91, "magnetic_order": "none"}, "notes_on_the_results": {"notes": ["The mean ε₁ first rises through zero at 2.15 eV, but with an ε₂ of 18 that is too damped to count as a plasmon. The lowest zero that is sharp, or has little loss, is the plasmon at 11.38 eV.", "Up to 8 eV, the mean ε₂ of the transitions between bands has a local peak of 21 at 2.4 eV. It is already over 1 at 0.3 eV, the lowest energy that is looked at, so no onset is given. A clear window, in which it stays under 1 just above the plasmon, is looked for only where the plasmon lies under 5 eV.", "The absorption of a small sphere of it in water has no strong, clear peak between 0.5 and 5 eV, but rises to 98 μm² per μm³ by 5 eV. The sphere's plasmon needs ε₁ near −3.5 and a small ε₂."]}, "run_times": {"this_property": ["r²SCAN single point with independent-particle optics (6 atoms, 7×7×7 k-mesh, 102 bands, k·p interpolation between the k-points): 57 s on 4 vCPUs (Intel Xeon)."]}}